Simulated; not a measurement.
{"formula": "Ca2Pt2Au", "space_group": "Immm", "property": "electric field gradients and quadrupole couplings", "method": {"name": "r²SCAN", "program": "dft", "known_error": "These runs use's own PAW data, which differ from the ground state's."}, "notes": ["The gradients are for atoms at rest. Vzz is the tensor's principal value of largest size. A coupling is the size of eQVzz/h, for the isotope's tabulated quadrupole moment Q (Stone, IAEA, INDC(NDS)-0833, 2021).", "Spin–orbit coupling is left out, which can move the gradients at and beside Pt and Au. In our tests it moved some heavy elements' by next to nothing, and Bi's in Bi₂Se₃ by over half.", "We haven't compared a gradient at Pt with measurement, so the known error doesn't cover it."], "caution": "Some of these results are doubtful; see the notes after them.", "structure": {"cell": {"a": 4.523, "b": 5.645, "c": 8.393}, "sites": [["Ca", "4i", 0, 0, 0.3001], ["Pt", "4g", 0, 0.2692, 0], ["Au", "2b", 0, 0.5, 0.5]], "relaxed_in": "r²SCAN", "starting_structure": "a guess, made by putting other elements into a structure that a learned potential had relaxed, and scaling its cell"}, "values": {"sites": {"Ca": {"Vzz_1e21_V_per_m2": -2.42, "asymmetry": 0.69, "isotope": "43Ca", "quadrupole_coupling_size_MHz": 2.38, "highest_NQR_line_MHz": 0.485}, "Pt": {"Vzz_1e21_V_per_m2": 33.0, "asymmetry": 0.68}, "Au": {"Vzz_1e21_V_per_m2": 32.4, "asymmetry": 0.62, "Vzz_axis": "along c", "isotope": "197Au", "quadrupole_coupling_size_MHz": 428, "highest_NQR_line_MHz": 227}}}, "ground_state": {"method": "r²SCAN", "program": "dft", "energy_above_hull_meV_per_atom": 10, "magnetic_order": "none"}, "notes_on_the_results": {"notes": ["By Löwdin's projections in the DFT code, Au's d orbitals hold 9.68 electrons, and dxy + dx²−y² − (dxz + dyz)/2 − dz² is −0.05, with z along the axis of Vzz. These counts move charge from anions to cations, so they compare only between sites with like neighbours, and to about 0.03 electron. A positive imbalance makes Vzz more positive, but uneven p orbitals, which aren't counted, often outweigh it.", "The gradient at Pt is what is left of large parts that cancel.", "The gradient at Au is less sure than the known error says. Those of linear gold(I) were 11 to 38% too small, and those of square-planar gold(III) up to 1.9 mm/s off, most of all where the measured one is near zero.", "At Ca and Pt, a coarser mesh of k-points may change the gradient by up to a quarter, or by 0.04 × 10²¹ V/m² where it is small."]}, "run_times": {"this_property": ["r²SCAN single point with electric field gradients (5 atoms, 3,888 k-points): 79 s on 4 vCPUs (Intel Xeon).", "r²SCAN single point with electric field gradients on a coarser k-mesh as a check (5 atoms, 1,728 k-points): 1.9 min on 4 vCPUs (Intel Xeon).", "r²SCAN single point (5 atoms, 864 k-points): 35 s on 4 vCPUs (Intel Xeon).", "Together these used 15 vCPU-minutes."]}}